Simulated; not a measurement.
{"formula": "CaPd2Sb2", "space_group": "I4/mmm", "property": "relaxed structure and formation energy", "method": {"name": "r²SCAN", "program": "dft", "known_error": "On compounds other than oxides and halides in our tests, it missed measured formation enthalpies by 0.06 eV per atom and volumes by 1.6% on average. Its competing phases and elements may have used any of our builds. Put on one zero, their energies agreed within 0.13 meV per atom in nine of ten, but about one magnetic run in fifty ended in another state."}, "notes": ["A learned potential took the relaxation's first steps, and DFT finished it. No distortion of lower symmetry was looked for, except any that an order of spins or orbitals brings, so the crystal may be unstable against one.", "The values with spin–orbit coupling rest on a further run, with no atom moved. All the others leave it out.", "The hull is built from a list of measured and predicted phases of these elements, in the same method. Most of those were relaxed by a learned potential and then loosely by DFT, which in a few left the potential's cell as it was.", "In our tests the cohesive energies of 22 transition metals missed by 0.4 eV per atom on average, and a compound carries its elements' errors in proportion.", "The states at the Fermi level are averaged over about 0.1 eV.", "The formation energy is relative to fcc Ca, fcc Pd (ferromagnetic in r²SCAN, unlike the real metal; the moments lower that metal by about 10 meV per Pd atom) and rhombohedral Sb."], "structure": {"cell": {"a": 4.552, "c": 11.038}, "sites": [["Ca", "2a", 0, 0, 0], ["Pd", "4d", 0, 0.5, 0.25], ["Sb", "4e", 0, 0, 0.3724]], "relaxed_in": "r²SCAN", "before_relaxation": {"source": "a calculated one from the Alexandria database", "space_group": "I4/mmm", "cell": {"a": 4.594, "c": 11.067}, "sites": [["Ca", "2a", 0, 0, 0], ["Pd", "4d", 0, 0.5, 0.25], ["Sb", "4e", 0, 0, 0.372]]}}, "values": {"formation_energy_eV_per_atom": -0.732, "energy_above_hull_meV_per_atom": 48, "cohesive_energy_eV_per_atom": 3.81, "band_gap_eV": 0.0, "states_at_fermi_level_per_eV_per_atom": 0.35, "unenhanced_sommerfeld_coefficient_mJ_per_K2_per_mol_of_atoms": 0.82, "density_g_per_cm3": 7.21, "volume_Å3_per_atom": 22.87, "magnetic_order": "none", "formation_energy_with_spin_orbit_eV_per_atom": -0.725, "band_gap_with_spin_orbit_eV": 0.0, "states_at_fermi_level_with_spin_orbit_per_eV_per_atom": 0.35, "dimensions_of_bonding": 3, "is_polar": false, "nearest_neighbours_Å": {"Pd–Sb": 2.65, "Ca–Sb": 3.51}, "neighbours": {"Ca": "8 Sb at 3.51 Å and 8 Pd at 3.58 Å [2 more Sb at 4.11 Å]", "Pd": "4 Sb at 2.65 Å, 4 Pd at 3.22 Å and 4 Ca at 3.58 Å", "Sb": "4 Pd at 2.65 Å, 1 Sb at 2.82 Å and 4 Ca at 3.51 Å [1 more Ca at 4.11 Å]"}, "lowest_mixture_of_other_formulas": [{"formula": "CaPdSb", "space_group": "Pnma", "share_of_atoms": 0.6, "formation_energy_eV_per_atom": -1.014, "structure_is_from": "the Materials Project"}, {"formula": "PdSb", "space_group": "P6_3/mmc", "share_of_atoms": 0.4, "formation_energy_eV_per_atom": -0.429, "structure_is_from": "the Materials Project"}], "energy_above_that_mixture_meV_per_atom": 48}, "notes_on_the_results": {"notes": ["Another structure of this formula, one built by analogy with a form of SrPd₂Sb₂, in space group P4/nmm, lies 19 meV per atom below the crystal. That structure has a formation energy of −0.750 eV per atom and 22.6 Å³ per atom, and is listed with 10 atoms in its primitive cell. On its own mesh of k-points, that structure's gap is zero in r²SCAN.", "The relaxed crystal is itself among the listed phases, one built by analogy with a form of CaPd₂As₂.", "No lower state came from starting with parallel spins."]}, "run_times": {"relaxation_and_ground_state": ["The learned potential PET-MAD, first guess at the structure, which DFT may not use (5 atoms): 11 s on 4 vCPUs (AMD EPYC).", "r²SCAN single point, 5 runs (5 atoms): from 8 s (75 k-points, spin-polarised) to 16 s (864 k-points) on 4 vCPUs (Intel Xeon), summing to 52 s.", "r²SCAN relaxation (5 atoms, 400 k-points, 3 steps): 13 s on 4 vCPUs (Intel Xeon).", "r²SCAN relaxation (5 atoms, 864 k-points, 5 steps): 15 s on 16 vCPUs (Intel Xeon).", "r²SCAN single point with band energies (5 atoms, 400 k-points, bands at 184 k-points): 20 s on 4 vCPUs (Intel Xeon).", "r²SCAN single point with density of states (5 atoms, 243 k-points, 1,944-point k-mesh for the density of states): 15 s on 4 vCPUs (Intel Xeon).", "r²SCAN+SOC single point with density of states (5 atoms, 243 k-points, 1,944-point k-mesh for the density of states): 26 s on 16 vCPUs (Intel Xeon).", "Together these used 18 vCPU-minutes."]}}